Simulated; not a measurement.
{"formula": "Ba2CeMg2Bi4", "space_group": "C2/m", "property": "electric field gradients and quadrupole couplings", "method": {"name": "r²SCAN+rVV10", "program": "dft", "known_error": "In our tests on 74 crystals, none a known magnet or with a U, 83 quadrupole couplings lay typically 10% from the measured ones, but small ones can be far off, and in four salts with nearly degenerate d orbitals Fe's Mössbauer splittings were mostly 1.6 to 3 times too large."}, "notes": ["The gradients are for atoms at rest. Vzz is the tensor's principal value of largest size. A coupling is the size of eQVzz/h, for the isotope's tabulated quadrupole moment Q (Stone, IAEA, INDC(NDS)-0833, 2021, and for Bi arXiv:2503.19488). A site's number counts its element's sites in the structure's order. The gradients are calculated with harder PAW data than usual, which can change the gradients at elements other than Bi by about a tenth.", "Spin–orbit coupling is left out, which can move the gradients at and beside Ce and Bi. In our tests it moved some heavy elements' by next to nothing, and Bi's in Bi₂Se₃ by over half.", "The gradients are those of the magnetic state, whose order, uneven filling of the orbitals or slight distortion can give a site a gradient or an asymmetry that the structure's symmetry forbids. Where it makes a site's atoms differ, the largest is given. An NQR line leaves out the hyperfine field of that order, which would split it.", "The remaining notes are on the crystal's structure and ground state.", "r²SCAN leaves the 4f electron of trivalent Ce at the Fermi level, which can make an insulator a metal. A partly filled 4f shell has several states in r²SCAN, and a calculation can end in one that is up to 0.1 eV per atom above the lowest.", "r²SCAN+rVV10 can give a metal moments that are too large, or that the real one lacks, and can choose the wrong order."], "caution": "Some of these results are doubtful; see the notes after them.", "values": {"sites": {"Ba": {"Vzz_1e21_V_per_m2": 1.04, "asymmetry": 0.06, "isotope": "137Ba", "quadrupole_coupling_size_MHz": 5.92, "highest_NQR_line_MHz": 2.96}, "Ce": {"Vzz_1e21_V_per_m2": null}, "Mg": {"Vzz_1e21_V_per_m2": 0.53, "asymmetry": 0.6, "isotope": "25Mg", "quadrupole_coupling_size_MHz": 2.55, "highest_NQR_line_MHz": 0.719}, "Bi1": {"Vzz_1e21_V_per_m2": -11.6, "asymmetry": 0.42, "Vzz_axis": "at 77° to its shortest bond (to Mg)", "isotope": "209Bi", "quadrupole_coupling_size_MHz": 118, "highest_NQR_line_MHz": 19.4}, "Bi2": {"Vzz_1e21_V_per_m2": 54.1, "asymmetry": 0.54, "Vzz_axis": "along c", "isotope": "209Bi", "quadrupole_coupling_size_MHz": 552, "highest_NQR_line_MHz": 89.9}}}, "structure": {"cell": {"a": 17.279, "b": 4.915, "c": 7.793, "beta": 109.65}, "sites": [["Ba", "4i", 0.1368, 0, 0.5849], ["Ce", "2a", 0, 0, 0], ["Mg", "4i", 0.3296, 0, 0.0117], ["Bi", "4i", 0.2051, 0, 0.2014], ["Bi", "4i", 0.4976, 0, 0.2774]], "relaxed_in": "r²SCAN+rVV10", "starting_structure": "a calculated one from the Alexandria database"}, "ground_state": {"method": "r²SCAN+rVV10", "program": "dft", "energy_above_hull_meV_per_atom": 10, "magnetic_order": "antiferromagnetic", "kind_of_order_is_decided_in_this_method": false}, "notes_on_the_results": {"notes": ["In 10²¹ V/m², Vzz comes out as −2.28 (asymmetry 0.57) at Ce. That isn't given as a value, since the f shell may be partly filled, and this calculation can't be relied on for which of its orbitals are filled.", "By Löwdin's projections, Bi1's p orbital along the axis of Vzz holds 1.43 electrons, and the two across it 1.46 each on average; Bi2's p orbital along the axis of Vzz holds 1.12 electrons, and the two across it 1.38 each on average. These counts move charge from anions to cations, so they compare only between sites with like neighbours, and to about 0.03 electron. In our tests such counts followed large changes of a gradient, but not always those of about 10%.", "At Ba and Mg, a coarser mesh of k-points may change the gradient by up to a quarter, or by 0.04 × 10²¹ V/m² where it is small.", "The remaining notes are on the crystal's structure and ground state.", "The magnetic order is undecided, since the lowest states are too close to rank with confidence."]}, "run_times": {"this_property": ["r²SCAN+rVV10 single point with electric field gradients, 2 runs (18 atoms, spin-polarised, 800 eV cutoff): 24 min (150 k-points) and 94 min (336 k-points) on 32 vCPUs (Intel Xeon).", "r²SCAN+rVV10 single point (18 atoms, 150 k-points, spin-polarised): 8.0 min on 16 vCPUs (Intel Xeon).", "Together these used 65 vCPU-hours."]}}